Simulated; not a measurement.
{"formula": "Sr3ZnPdO6", "space_group": "R-3c", "property": "point defect", "of": {"defect": "Li on Sr's site"}, "method": {"name": "r²SCAN supercell at one k-point, searched from several starting structures in PBEsol, corrected for its size, and set against HSE06's band edges", "program": "VASP 6.6.1, with our DFT code for the band edges and the permittivity, and pydefect 0.10.1 for the correction", "known_error": "Twenty-four acceptors' levels were 0.26 eV from measured ones on average, and mostly too deep; formation energies were 0.5 eV off for Schottky and Frenkel pairs, nearly all in halides, and a like calculation of neutral oxygen vacancies was 0.8 eV off."}, "notes": ["Charges from +1 to −1 were calculated, in a supercell of 66 atoms whose images lie 9.6 Å apart. There, at one mean-value k-point, away from Γ, VASP relaxed ten defect structures with PBEsol, and then, with r²SCAN, the best at each charge that the defect held. A relaxation stops, often at its first step in the second functional, once it is predicted to gain under 4 meV more in the first or 8 meV in the second, and that gain is counted. One that runs out of steps may have up to 50 meV left. The size correction (after Kumagai and Oba) uses a static permittivity of 13.1 to 14.1 by axis.", "Only the nearest neighbours are listed, so longer bonds may be left out.", "The remaining notes are on the crystal's structure and ground state.", "The gap of an oxide of Zn, Cd, In or tetravalent Sn in r²SCAN is often half the real one."], "caution": "Some of these results are doubtful; see the notes after them.", "values": {"stable_charges": null, "transition_levels": null, "formation_energy_with_fermi_level_at_valence_band_top_eV": null, "formation_energy_with_fermi_level_in_mid_gap_eV": null}, "structure": {"cell": {"a": 9.607, "c": 11.12}, "sites": [["Sr", "18e", 0.3658, 0, 0.25], ["Zn", "6a", 0, 0, 0.25], ["Pd", "6b", 0, 0, 0], ["O", "36f", 0.0211, 0.1731, 0.3871]], "relaxed_in": "r²SCAN", "starting_structure": "a guess, made by putting other elements into another crystal's structure, and relaxing or resizing it with learned potentials"}, "ground_state": {"method": "r²SCAN", "program": "our DFT code", "energy_above_hull_meV_per_atom": 0, "magnetic_order": "none"}, "notes_on_the_results": {"notes": ["The band edges are HSE06's, by our DFT code, 3.8 eV apart. Aligned by the mean electrostatic potential, HSE06's valence-band top lies 0.95 eV below r²SCAN's, and its conduction-band bottom 0.44 eV above r²SCAN's, whose gap is 2.43 eV with the supercell's settings. Unless it is said below, a deep level stays put while those edges move, so its depth changes by that edge's shift.", "The defect's levels aren't settled, since at a charge of −1 a run didn't finish or didn't settle.", "The study goes on without counting those runs of the defect, so none of the numbers below is settled. As the Fermi level rises through the gap, the defect's charge goes from 0 to −1. (0/−1) lies 0.63 eV above the valence-band top and 3.19 eV below the conduction-band bottom: its hole traps itself on and around one Pd (one with 6 O neighbours). That comes from the closed shell's own orbital, counted from the band edge, which avoids the self-interaction that spreads such a carrier. This level moves with that edge, so HSE06's shift is no part of its depth.", "At a charge of −1, it has 4 O at 1.96 to 2.82 Å, where Sr had 8 O at 2.48 to 2.71 Å (of which 4 O are now 2.90 to 3.46 Å away), and lies 0.7 Å off the site. At a charge of 0 the defect has the trapped hole. 40% of its orbital is on one Pd, with 34% in all on two O nearby. The Pd's 6 bonds to O, of 2.02 Å, shorten by between 0.00 and 0.08 Å. Farther out, one Li at 3.64 Å moves most, by 0.16 Å.", "Formation energy, not settled: 1.16 eV with the Fermi level in mid-gap (2.44 eV at the valence-band top and −0.76 eV at the conduction-band bottom), under the conditions of growth that favour the defect most, with chemical potentials, counted from the elements at 0 K, of −2.47 eV for Li and −5.02 eV for Sr, in equilibrium with O₂ gas at 1000 K and 1 bar, solid ZnO from the Materials Project, solid Li₂PdO₃ from the Materials Project and solid Li₁₀Zn₄O₉ from the Materials Project. Where the energy is below zero, the defect would form until it had moved the Fermi level.", "At a charge of 0 the defect can capture an electron from the conduction-band bottom, which frees 3.19 eV. Its luminescence isn't settled, since its levels aren't, so these numbers are only for information. The atoms then move, by 1.8 amu^½ Å in mass-weighted distance, and give 0.55 eV to phonons, so the emission peaks at 2.64 eV. Of that relaxation, 0.28 eV is the correction for the cell's size, mostly for the ions' polarisation beyond it. The motion and its forces are only those within the cell. By the forces that set off that motion, the phonons' mean energy is 59 meV, and so the Huang–Rhys factor is 9.4. That makes the band 0.43 eV wide at half its height in the cold, and 0.47 eV at 300 K. The two states' parabolas cross 3.1 eV up, which is the classical barrier to capture without light. Any error in HSE06's gap passes into these energies.", "At a charge of −1 at least one starting structure didn't settle, or rearranged the whole cell, and is left out."]}, "run_times": {"this_property": ["Our DFT code, r²SCAN single point (22 atoms, 32 k-points): 18 s on 4 vCPUs (Intel Xeon).", "Our DFT code, HSE06 single point with band energies (22 atoms, 32 k-points, bands at 1 k-point): 82 s on 16 vCPUs (Intel Xeon).", "Our DFT code, r²SCAN single point with band energies (22 atoms, 80 k-points, bands at 4 k-points): 24 s on 4 vCPUs (Intel Xeon).", "Our DFT code, r²SCAN DFPT Γ-point phonons, permittivity and Born charges with their ground state (22 atoms, 54 k-points, further k-points of its own for the field's response): 45 s on 16 vCPUs (AMD EPYC).", "pydefect, finite-size charge corrections, 17 runs: 2 to 5 s each on 4 vCPUs, summing to 45 s.", "Its runs, timed or not, include those on the perfect crystal, and any on an element, but not those behind its hull of competing phases."]}}